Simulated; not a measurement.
{"material": "amorphous HfSiO₄ on GaN", "family": "amorphous insulators on GaN and silicon carbide", "design": {"channel": "GaN", "host": "Si", "guest": "Hf", "share": 0.5, "nitrogen": 0}, "what": "one cell of amorphous HfSiO₄", "formula": "Hf18O72Si18", "method": "Quenched from the melt with the learned potential PET-MAD, which also gave the vibrations, and relaxed with its cell in r²SCAN (our DFT code). The gap with vibrations is from one snapshot, so its difference from the gap at rest is noisy. A gap is at Γ. It passes over one filled level for every 20 anions, and up to as many empty ones that are spread over fewer than ten atoms. The optical permittivity is from r²SCAN in VASP.", "check_against_measurements": {"summary": "Barriers for holes were compared with 18 photoemission values from three groups, mostly of simple oxides on GaN. A change of insulator within one group's values was 0.63 eV off, against 1.03 eV for predicting no change, but among the metal oxides alone it was hardly better than predicting no change. Barriers for electrons failed the same check (1.6 eV off, no better than no change), and oxynitrides, the interface's own dipole and the other properties are unchecked.", "properties": {"barrier for holes": {"bar": "missed, with an error in a change of 0.63 eV, where 0.5 was allowed and predicting no change gives 1.03", "least_change_taken_as_resolved": "0.65 eV"}}, "failed": {"barrier for electrons": "an error in a change of 1.63 eV, against a bar of 0.50 and 1.60 for predicting no change"}}, "known_limit": "Against 12 measured cases on GaN and SiC, ten of this method's conduction edges were within about 0.8 eV, as often high as low. MgO's was about 3 eV too low, and that of an oxide of Al and Ti 1.5 eV too high. So a change in the barrier for electrons between insulators was no better than predicting none.", "caveats": ["By our own rule, a cell is partly crystallised if its cations' strongest Bragg peak is over half a perfect crystal's. Glassy ones have 0.15 to 0.4 of it, and some lie between.", "The hybrid's gaps of these glasses can miss those of real films by about 2 eV either way. Silica's is 9.9 eV against a measured 8.9 (Afanas'ev and Stesmans, 2000), and MgO's barriers on GaN are 2.3 eV for holes and 0.1 for electrons, against a measured 1.2 and 2.8 (Supardan and colleagues, 2019)."], "quench_ps": 13.8, "partly_crystallised": false, "density_g_cm3": 5.406, "optical_permittivity_zz": 3.015, "gap_ev": {"r2scan": 5.125, "hse06": 6.251, "dielectric_dependent_pbe0": 7.815, "dielectric_dependent_pbe0_with_vibrations": 7.986}, "cations": {"Hf": {"anions_around": 5.944, "median_bond_angstrom": 2.087}, "Si": {"anions_around": 4.0, "median_bond_angstrom": 1.622}}, "largest_force_left_ev_angstrom": 0.033, "structure_from_learned_potential": {"lattice_angstrom": [[11.573, 0.0, 0.0], [0.0, 11.573, 0.0], [0.0, 0.0, 11.573]], "sites_fractional": [["Si", 0.6299, 0.6557, 0.2128], ["Hf", 0.8896, 0.6037, 0.1482], ["Si", 0.8905, 0.4114, 0.3943], ["O", 0.3202, 0.7864, 0.4408], ["Hf", 0.976, 0.0246, 0.6735], ["O", 0.6326, 0.5164, 0.2176], ["Hf", 0.6703, 0.639, 0.68], ["O", 0.7465, 0.1012, 0.5188], ["O", 0.7158, 0.5563, 0.8199], ["O", 0.1907, 0.8932, 0.8958], ["O", 0.5584, 0.764, 0.706], ["Si", 0.5539, 0.8805, 0.6291], ["O", 0.5282, 0.1888, 0.7716], ["O", 0.9483, 0.0321, 0.2678], ["O", 0.7263, 0.2118, 0.2773], ["O", 0.0589, 0.3559, 0.7236], ["O", 0.2744, 0.1444, 0.1534], ["O", 0.6093, 0.9872, 0.7064], ["Hf", 0.2111, 0.2419, 0.0161], ["Si", 0.2796, 0.6553, 0.4238], ["Hf", 0.3143, 0.2685, 0.2707], ["Hf", 0.971, 0.0747, 0.9954], ["O", 0.8639, 0.2077, 0.002], ["O", 0.1437, 0.0233, 0.7142], ["Si", 0.7382, 0.2319, 0.9513], ["O", 0.8091, 0.7694, 0.7746], ["O", 0.504, 0.0934, 0.0275], ["Hf", 0.8075, 0.8665, 0.9174], ["Si", 0.3447, 0.4335, 0.5233], ["O", 0.6234, 0.8588, 0.5117], ["O", 0.5868, 0.6966, 0.0821], ["O", 0.626, 0.8996, 0.1637], ["O", 0.4206, 0.915, 0.5995], ["O", 0.5526, 0.7211, 0.3084], ["O", 0.7627, 0.7082, 0.2338], ["Si", 0.6402, 0.3995, 0.517], ["O", 0.8075, 0.5109, 0.0308], ["Si", 0.0622, 0.434, 0.8457], ["O", 0.398, 0.284, 0.9756], ["Si", 0.568, 0.8341, 0.0549], ["Si", 0.2164, 0.0145, 0.832], ["O", 0.9186, 0.8801, 0.6103], ["O", 0.2447, 0.0013, 0.4934], ["O", 0.067, 0.1823, 0.1032], ["O", 0.5485, 0.3562, 0.4168], ["Si", 0.5005, 0.2271, 0.0585], ["Si", 0.1583, 0.1096, 0.4895], ["O", 0.3109, 0.7025, 0.8136], ["O", 0.1899, 0.2126, 0.5774], ["O", 0.3134, 0.3648, 0.4079], ["O", 0.2889, 0.5875, 0.9924], ["Si", 0.3547, 0.9176, 0.4752], ["O", 0.6092, 0.5214, 0.5745], ["O", 0.1731, 0.9092, 0.2687], ["O", 0.9368, 0.9733, 0.853], ["O", 0.671, 0.3092, 0.6166], ["O", 0.7546, 0.9542, 0.3309], ["O", 0.1843, 0.1659, 0.3595], ["O", 0.6305, 0.8862, 0.9359], ["O", 0.3984, 0.4895, 0.8183], ["O", 0.0243, 0.0775, 0.5077], ["Hf", 0.8349, 0.1243, 0.3753], ["O", 0.8985, 0.4884, 0.2783], ["O", 0.7478, 0.4133, 0.4203], ["Hf", 0.5922, 0.8844, 0.3457], ["Si", 0.2926, 0.5706, 0.8499], ["Hf", 0.0706, 0.5505, 0.5962], ["O", 0.8338, 0.9834, 0.0573], ["O", 0.1606, 0.5313, 0.8052], ["O", 0.0492, 0.5613, 0.1085], ["O", 0.924, 0.2765, 0.3872], ["O", 0.6963, 0.1197, 0.8771], ["O", 0.4232, 0.3638, 0.6138], ["Hf", 0.2917, 0.7823, 0.9646], ["Si", 0.7999, 0.4768, 0.896], ["Hf", 0.2076, 0.5534, 0.1433], ["O", 0.1507, 0.112, 0.9155], ["O", 0.2427, 0.3759, 0.1604], ["O", 0.267, 0.613, 0.291], ["O", 0.0645, 0.947, 0.0899], ["O", 0.9596, 0.4719, 0.5013], ["O", 0.9844, 0.7751, 0.2197], ["O", 0.8684, 0.1488, 0.7117], ["O", 0.4334, 0.8551, 0.0206], ["O", 0.9349, 0.4862, 0.8491], ["O", 0.1884, 0.7474, 0.1051], ["Hf", 0.7035, 0.1517, 0.6744], ["Hf", 0.1148, 0.067, 0.2273], ["Hf", 0.5265, 0.0375, 0.8653], ["Si", 0.1818, 0.3111, 0.6711], ["O", 0.1135, 0.3702, 0.9552], ["O", 0.2631, 0.2801, 0.7796], ["O", 0.2178, 0.4321, 0.6], ["O", 0.1543, 0.6382, 0.4848], ["O", 0.4436, 0.9656, 0.3772], ["O", 0.8515, 0.7598, 0.0374], ["Hf", 0.6336, 0.3513, 0.2699], ["Hf", 0.4272, 0.3244, 0.7809], ["O", 0.6344, 0.275, 0.045], ["O", 0.7501, 0.3468, 0.8712], ["Hf", 0.8373, 0.8824, 0.1973], ["O", 0.3558, 0.0299, 0.8313], ["Si", 0.8881, 0.7541, 0.6573], ["Si", 0.1029, 0.836, 0.1731], ["O", 0.0027, 0.6779, 0.6805], ["O", 0.4789, 0.2717, 0.1955], ["O", 0.8016, 0.6776, 0.579], ["O", 0.3669, 0.5677, 0.4948]]}, "structure_after_r2scan": {"lattice_angstrom": [[11.425, -0.181, -0.366], [-0.181, 11.407, 0.082], [-0.366, 0.082, 11.493]], "sites_fractional": [["Si", 0.6227, 0.6555, 0.2212], ["Hf", 0.8752, 0.5934, 0.1388], ["Si", 0.8864, 0.4052, 0.3882], ["O", 0.3464, 0.8015, 0.4414], ["Hf", 0.958, 0.0229, 0.6711], ["O", 0.6088, 0.5162, 0.2293], ["Hf", 0.6582, 0.6338, 0.6659], ["O", 0.8127, 0.1013, 0.5772], ["O", 0.6995, 0.5359, 0.805], ["O", 0.184, 0.8925, 0.8876], ["O", 0.5552, 0.7655, 0.6951], ["Si", 0.5655, 0.8928, 0.6335], ["O", 0.5341, 0.1928, 0.7842], ["O", 0.9458, 0.0373, 0.2628], ["O", 0.7308, 0.1975, 0.3051], ["O", 0.0515, 0.3654, 0.7064], ["O", 0.2769, 0.1508, 0.1558], ["O", 0.6309, 0.9922, 0.7217], ["Hf", 0.2098, 0.2487, 0.0128], ["Si", 0.2929, 0.6709, 0.428], ["Hf", 0.3308, 0.2729, 0.2778], ["Hf", 0.958, 0.0783, 0.966], ["O", 0.8605, 0.2026, 0.0352], ["O", 0.1323, 0.0273, 0.7041], ["Si", 0.7385, 0.2297, 0.9725], ["O", 0.7963, 0.7515, 0.7536], ["O", 0.5071, 0.0923, 0.0305], ["Hf", 0.8015, 0.8403, 0.9056], ["Si", 0.3464, 0.4421, 0.5262], ["O", 0.6308, 0.8806, 0.5161], ["O", 0.5709, 0.6958, 0.0885], ["O", 0.6375, 0.9021, 0.165], ["O", 0.4359, 0.944, 0.6035], ["O", 0.5585, 0.7315, 0.3152], ["O", 0.7631, 0.7007, 0.2273], ["Si", 0.6364, 0.3821, 0.5161], ["O", 0.8001, 0.4857, 0.0202], ["Si", 0.0574, 0.4408, 0.8313], ["O", 0.3995, 0.2842, 0.9757], ["Si", 0.5651, 0.8345, 0.057], ["Si", 0.2091, 0.0179, 0.8252], ["O", 0.9124, 0.874, 0.5974], ["O", 0.2482, 0.0071, 0.4956], ["O", 0.0666, 0.1836, 0.0856], ["O", 0.5508, 0.3334, 0.4069], ["Si", 0.5019, 0.2267, 0.0633], ["Si", 0.1573, 0.1115, 0.4852], ["O", 0.3209, 0.7099, 0.8211], ["O", 0.1826, 0.2196, 0.5723], ["O", 0.3121, 0.3799, 0.4057], ["O", 0.2771, 0.5893, 0.9946], ["Si", 0.3655, 0.9384, 0.4759], ["O", 0.5992, 0.5048, 0.5652], ["O", 0.1704, 0.9112, 0.264], ["O", 0.9299, 0.9403, 0.8387], ["O", 0.673, 0.2915, 0.6183], ["O", 0.7626, 0.9545, 0.3483], ["O", 0.1865, 0.1697, 0.3563], ["O", 0.6231, 0.8746, 0.9349], ["O", 0.3958, 0.4912, 0.8263], ["O", 0.0225, 0.0701, 0.4966], ["Hf", 0.8561, 0.115, 0.3981], ["O", 0.8406, 0.4449, 0.2559], ["O", 0.7529, 0.4049, 0.4379], ["Hf", 0.5921, 0.8988, 0.3486], ["Si", 0.2934, 0.5753, 0.8533], ["Hf", 0.0775, 0.5631, 0.5811], ["O", 0.8391, 0.9603, 0.0422], ["O", 0.1579, 0.5415, 0.7934], ["O", 0.0402, 0.547, 0.1526], ["O", 0.9382, 0.2767, 0.4022], ["O", 0.6971, 0.1116, 0.9012], ["O", 0.422, 0.3638, 0.6187], ["Hf", 0.2845, 0.7854, 0.9682], ["Si", 0.7941, 0.4643, 0.8828], ["Hf", 0.2054, 0.5552, 0.1521], ["O", 0.1493, 0.1147, 0.9073], ["O", 0.2542, 0.3805, 0.1607], ["O", 0.2768, 0.6237, 0.2956], ["O", 0.0661, 0.9545, 0.0759], ["O", 0.972, 0.4972, 0.4606], ["O", 0.9736, 0.7817, 0.2053], ["O", 0.8973, 0.1472, 0.7899], ["O", 0.4286, 0.8663, 0.0301], ["O", 0.9268, 0.485, 0.8369], ["O", 0.1752, 0.7452, 0.1007], ["Hf", 0.7258, 0.1617, 0.7185], ["Hf", 0.1168, 0.0725, 0.2154], ["Hf", 0.5232, 0.0348, 0.8696], ["Si", 0.1762, 0.3182, 0.6646], ["O", 0.1122, 0.3798, 0.9457], ["O", 0.2572, 0.2855, 0.7791], ["O", 0.2183, 0.4406, 0.5952], ["O", 0.1675, 0.665, 0.4868], ["O", 0.4493, 0.9923, 0.3769], ["O", 0.8513, 0.7172, 0.0077], ["Hf", 0.6558, 0.3486, 0.2701], ["Hf", 0.4265, 0.3252, 0.7879], ["O", 0.6383, 0.2822, 0.0545], ["O", 0.7518, 0.3242, 0.8629], ["Hf", 0.8333, 0.894, 0.2039], ["O", 0.3506, 0.0352, 0.8266], ["Si", 0.8763, 0.7454, 0.639], ["Si", 0.0957, 0.8402, 0.1622], ["O", 0.9923, 0.6706, 0.6678], ["O", 0.488, 0.2678, 0.1976], ["O", 0.7831, 0.6689, 0.5574], ["O", 0.3755, 0.5799, 0.5066]]}, "run_times": ["r²SCAN and HSE06 on the channel's crystal in our DFT code (4 atoms): 11 s on 16 vCPUs (Intel Xeon).", "melt, quench and vibrations of the glass with PET-MAD, 6 runs (108 atoms): 848 to 2,033 s each on 4 vCPUs (AMD EPYC, Intel Xeon).", "r²SCAN relaxation of the glass in our DFT code, 6 runs (108 atoms): 125 to 521 s each on 16 vCPUs (AMD EPYC, Intel Xeon).", "levels of the glass in our DFT code, once with HSE06 and twice with dielectric-dependent PBE0, 6 runs (108 atoms): 339 to 556 s each on 16 vCPUs (AMD EPYC).", "melt and quench of the insulator on the channel with PET-MAD, 10 runs (291 atoms): 788 to 2,720 s each on 16 vCPUs (AMD EPYC, Intel Xeon).", "r²SCAN relaxation of the stack in our DFT code, 10 runs (381 atoms): 470 to 856 s each on 16 vCPUs (AMD EPYC)."]}